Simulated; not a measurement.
{"formula": "CaGa2O4", "space_group": "Pna2_1", "property": "relaxed structure and ground state", "method": {"name": "PBE+D3", "program": "dft", "in_general": "The crystal is relaxed with density functional theory in a plane-wave PAW code, using PBE+D3, with spin. That is PBE, a GGA functional, with the D3(BJ) correction for dispersion forces. DFT starts from a learned potential's guess (PET-MAD or PET-OMat) where that lies near the starting structure, and from the starting structure too where the guess goes far. A few collinear magnetic orders are tried wherever a moment survives, and the relaxation keeps the starting symmetry unless such an order lowers it. All this is at 0 K, for perfectly ordered crystals, without zero-point energy, spin–orbit coupling or a Hubbard U."}, "structure": {"cell": {"a": 10.381, "b": 7.74, "c": 9.177}, "sites": [["Ca", "4a", 0.1145, 0.0022, 0], ["Ca", "4a", 0.1802, 0.4938, 0.0487], ["Ga", "4a", 0.0943, 0.6858, 0.672], ["Ga", "4a", 0.1163, 0.2837, 0.6733], ["Ga", "4a", 0.129, 0.6919, 0.3449], ["Ga", "4a", 0.1511, 0.2386, 0.3458], ["O", "4a", 0.0299, 0.4766, 0.6068], ["O", "4a", 0.0427, 0.2397, 0.8545], ["O", "4a", 0.0455, 0.1683, 0.1951], ["O", "4a", 0.0913, 0.131, 0.5164], ["O", "4a", 0.1798, 0.6554, 0.8453], ["O", "4a", 0.1996, 0.4701, 0.3181], ["O", "4a", 0.208, 0.7448, 0.5227], ["O", "4a", 0.2032, 0.7957, 0.1776]], "relaxed_in": "PBE+D3", "starting_structure": "a measured one from the Crystallography Open Database", "before_relaxation": {"space_group": "Pna2_1", "cell": {"a": 10.189, "b": 7.725, "c": 9.032}, "sites": [["Ca", "4a", 0.114, 0.0009, 0], ["Ca", "4a", 0.1777, 0.4919, 0.0477], ["Ga", "4a", 0.094, 0.6867, 0.671], ["Ga", "4a", 0.1174, 0.2848, 0.6718], ["Ga", "4a", 0.1286, 0.6914, 0.3439], ["Ga", "4a", 0.1521, 0.2415, 0.3446], ["O", "4a", 0.031, 0.482, 0.6108], ["O", "4a", 0.045, 0.238, 0.8538], ["O", "4a", 0.048, 0.169, 0.1938], ["O", "4a", 0.094, 0.131, 0.5188], ["O", "4a", 0.179, 0.668, 0.8458], ["O", "4a", 0.196, 0.473, 0.3218], ["O", "4a", 0.202, 0.76, 0.5228], ["O", "4a", 0.203, 0.791, 0.1788]]}}, "values": {"volume_Å3_per_atom": 13.17, "density_g_per_cm3": 4.39, "formation_energy_eV_per_atom": -2.283, "band_gap_eV": 3.07, "least_direct_gap_eV": 3.08, "magnetic_order": "none"}, "measured": ["Measured at an unlisted temperature: a = 10.189 Å, b = 7.725 Å and c = 9.032 Å (Zeitschrift für anorganische und allgemeine Chemie, 1973; COD 2002270). The relaxed volume is 3.7% larger. In the measured cell, the relaxed fractional coordinates put every atom within 0.14 Å of its measured place."], "notes_on_the_results": {"notes": ["Relaxed CaGa₂O₄: space group Pna2_1, 56 atoms in the primitive cell, 13.17 Å³ per atom, 4.39 g/cm³", "Neighbours: Ca1 has 7 O (6 at 2.32 to 2.64 and 1 at 3.11 Å) [1 more O at 3.51 Å]. Ca2 has 7 O (6 at 2.25 to 2.63 and 1 at 3.01 Å) [1 more O at 3.18 Å]. Ga1, Ga2 and Ga4 have 4 O at 1.84 to 1.88 Å [GaO₄, with angles of 94 to 129°]. Ga3 has 4 O at 1.86 to 1.90 Å [GaO₄ tetrahedron, angles 97 to 130°]. O1 and O3 have 2 Ga at 1.85 Å (112 to 115° apart) and 1 Ca at 2.26 to 2.32 Å. O2 and O5 have 2 Ga at 1.84 to 1.87 Å (107 to 114° apart) and 2 Ca (1 at 2.25 to 2.39 and 1 at 3.01 to 3.11 Å). O4 and O8 have 2 Ga at 1.88 to 1.90 Å (108 to 114° apart) and 2 Ca at 2.38 to 2.63 Å. O6 has 2 Ga at 1.88 Å (138° apart) and 2 Ca at 2.49 and 2.56 Å. O7 has 2 Ga at 1.87 Å (108° apart) and 2 Ca at 2.26 and 2.64 Å. The shortest Ga–Ga distance is 3.00 Å, Ca–Ga 3.17 Å and Ca–Ca 3.89 Å.", "Formation energy: −2.283 eV per atom, from fcc Ca (space group Fm-3m), α-Ga (space group Cmce) and O₂ molecules.", "Magnetism: no moments survive from a start with parallel spins.", "Band gap (PBE+D3): 3.07 eV, indirect, from the zone-boundary point k = (0, 0, 0.5) to Γ. The least direct gap is 3.08 eV, at Γ. Here k is in the reciprocal axes of the conventional cell."]}, "run_times": {"this_calculation": ["The learned potential PET-MAD, first guess at the structure, which DFT may not use (56 atoms): 25 s on 4 vCPUs (AMD EPYC).", "PBE+D3 single point, 2 runs (56 atoms): 33 s (3×3×3 k-mesh, spin-polarised) and 43 s (54 k-points) on 16 vCPUs.", "PBE+D3 relaxation (56 atoms, 3×3×3 k-mesh, 5 steps): 21 s on 16 vCPUs (AMD EPYC).", "PBE+D3 single point with band energies, 2 runs (56 atoms, 3×3×3 k-mesh): 34 s (bands at 15 k-points) and 48 s (bands at 48 k-points) on 16 vCPUs (AMD EPYC).", "s-dftd3, D3 dispersion energies at several volumes (56 atoms): 2 s on 4 vCPUs (Intel Xeon).", "Together these used 50 vCPU-minutes."]}}